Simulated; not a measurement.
{"formula": "SrZn4Sn3", "space_group": "P4/mmm", "property": "plasma frequency and Fermi velocity", "method": {"name": "r²SCAN", "program": "The DFT code and BoltzTraP2 26.3.1", "known_error": "In our tests on 28 metals, its plasma frequencies missed the measured ones by 13% in the median and were mostly too high, most of all in the magnets Fe and FeSn, at 1.7 and 2.6 times the measured."}, "notes": ["BoltzTraP2 interpolated the bands from 1785 irreducible k-points. The sums over the Fermi surface are at 300 K, without spin–orbit coupling. The plasma frequency is Drude's, unscreened. All electrons are taken to have one mean free path λ, which isn't calculated. Correlations that make electrons heavier are left out.", "The remaining notes are on the crystal's structure and ground state.", "r²SCAN puts grey tin, the reference for Sn, about 0.1 eV per atom too far below white tin, the metal (against the real difference in Mehl et al., arXiv:2010.07168). So a metal's formation energy can be about 0.1 eV too high for each Sn atom, as our fit to measured intermetallics also finds, with a wide scatter. That changes its energy above the hull only where elemental Sn is a competing phase."], "structure": {"cell": {"a": 4.814, "c": 8.091}, "sites": [["Sr", "1a", 0, 0, 0], ["Zn", "4i", 0, 0.5, 0.3311], ["Sn", "1b", 0, 0, 0.5], ["Sn", "2h", 0.5, 0.5, 0.1747]], "relaxed_in": "r²SCAN", "starting_structure": "a guess, made by putting other elements into a known structure and scaling its cell"}, "values": {"plasma_frequency_eV": 4.25, "rms_fermi_velocity_1e5_m_per_s": 7.35, "resistivity_times_mean_free_path_1e-16_ohm_m2": 21.5, "lowest_plasma_frequency_eV": 3.32, "highest_plasma_frequency_eV": 4.65, "resistivity_times_mean_free_path_along_best_axis_1e-16_ohm_m2": 18.8, "resistivity_times_mean_free_path_along_worst_axis_1e-16_ohm_m2": 29.8}, "ground_state": {"method": "r²SCAN", "program": "dft", "energy_above_hull_meV_per_atom": 86, "magnetic_order": "none"}, "notes_on_the_results": {"notes": ["The plasma frequency is 4.65 eV in the ab plane and 3.32 along c, with a root mean square of 4.25. On their own k-mesh, these sums have 0.30 states per eV and atom at the Fermi level.", "The resistivity times λ is 18.8 × 10⁻¹⁶ Ω m² in the ab plane and 29.8 along c, with a harmonic mean of 21.5."]}, "run_times": {"this_property": ["r²SCAN single point with band energies, 2 runs (8 atoms, 256 k-points): 14 s (bands at 50 k-points) and 18 s (bands at 126 k-points) on 4 vCPUs (AMD EPYC).", "r²SCAN single point with band energies, 7 runs (8 atoms, 256 k-points): from 9 s (bands at 320 k-points) to 30 s (bands at 1,785 k-points) on 16 vCPUs (AMD EPYC), summing to 99 s.", "BoltzTraP2, band interpolation and Boltzmann transport, 5 runs (8 atoms, 6 bands): from 6 s (50 irreducible k-points) to 28 s (1,785 irreducible k-points) on 4 vCPUs (AMD EPYC), summing to 59 s.", "Together these used 32 vCPU-minutes."]}}